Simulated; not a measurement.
{"material": "amorphous SiO₂/largely crystalline HfO₂ with an oxide layer of 50% Li and 50% Sc", "family": "dipole layers between amorphous silica and largely crystalline hafnia", "design": {"dopant": "Sc", "codopant": "Li", "share": 50}, "added_cations_1e14_per_cm2": {"Li": 3.63, "Sc": 3.63}, "method": "Learned potentials made this structure. NEP89 quenched the two films, and PET-MAD relaxed them, and then, with every mass set to 25 u, melted the middle of the stack at 5000 K, held it at 3200 K for 4.5 ps, cooled it to 1400 K in 9 ps and then to 100 K, and relaxed it. r²SCAN at 500 eV (PAW, Γ point, dipole correction) then relaxed it for up to 12 steps, towards 0.12 eV/Å. Atoms tagged 0 stayed where the potentials put them, and those tagged 2 moved as one body. The undoped stacks' and crystalline oxides' values were calculated beforehand in the DFT code, with the same PAW files. A threshold shift is the vacuum step of a blank, which is the same stack with a layer of HfO₂, less this stack's.", "check_against_measurements": "This method missed its check: for six elements, differences between mean shifts were 0.32 V off, where 0.25 was allowed and predicting no change gives 0.44. That supports a large change's direction, and not its size. The other quantities are unchecked. No measured shift was compared for Li. Measured with Sc alone, in other stacks: −0.05 V for a whole film of its oxide, with fixed charge taken out (Adachi et al., ECS Transactions 11(4), 157, 2007).", "limits": "There is no silicon channel, gate metal or fixed charge, and the layer was put at the interface by hand. The potentials have no explicit long-range electrostatics. PET-MAD's energies favour large dipoles more than r²SCAN's do, so it probably exaggerates differences between layers. The slab's free faces can set its gap. The melt's height is fixed by an assumed volume for each oxide, which the added thickness mostly repeats.", "note": "This is one small glass. Its step scatters from glass to glass by 0.6 to 1.2 V, depending on the layer, so only the mean of many is a prediction. A state's shares are as the DFT code divides it among the atoms, and another division would give other shares.", "zero_of_the_shifts": "The blank only adds HfO₂ to HfO₂, which should shift nothing, yet its vacuum step lies 0.26 ± 0.05 V from that of the stack with no layer, for an unknown cause. So the zero of these shifts is unsure by about that much, and those from the blank were mostly more negative than the measured ones.", "threshold_shift_of_all_cells_V": {"mean": -0.654, "standard_error": 0.082, "cells": 128, "mean_from_the_stack_with_no_layer": -0.389}, "r2SCAN": {"vacuum_step_hafnia_less_silica_eV": 0.138, "slab_gap_eV": 3.756, "highest_filled_state_shares": {"Si": 0.0, "O": 0.95, "Hf": 0.05, "Sc": 0.0, "Li": 0.0}, "lowest_empty_state_shares": {"Si": 0.3, "O": 0.63, "Hf": 0.01, "Sc": 0.02, "Li": 0.05}, "threshold_shift_V": -2.055, "largest_force_left_eV_per_angstrom": 0.068, "dopants": {"Li": {"effective_coordination_number": 2.71, "oxygen_bond_angstrom": 1.943, "share_of_its_oxygens_on_Si": 0.5, "share_of_its_oxygens_on_Hf": 0.5}, "Sc": {"effective_coordination_number": 4.92, "oxygen_bond_angstrom": 2.066, "share_of_its_oxygens_on_Si": 0.55, "share_of_its_oxygens_on_Hf": 0.55}}, "Si_O_Si_bridges": 42, "oxygens_on_one_Si": 11, "O_O_bonds": 0}, "structure_from_the_learned_potentials": {"cell_angstrom": [10.5, 10.5, 28.0], "elements": "Si Si O O Si O Si O O O O O Si O O O Si O O O O Si O O Si O O O O O Si O O O O O O Si O O Si O O O Si O O O O O O Si O Si O O O Si O Si Si O Si Si Si Si Si O Si O Si O O O O Hf O Hf O O Hf O O Hf Hf Hf O Hf Hf O Hf O O O O O O O O Hf Hf O O O Hf Hf O Hf O O O O O Hf O O Hf Hf O O O Hf O O O O O Hf O O O Hf Hf O O O O Hf Hf Hf O O O O Sc O O Sc O Li O Li O O Li O O Sc Sc Li", "tags": "1110110010101001010011110011100110001110111001110010000001111010000001102221222211111211211112222121222122122211211222111121112111222122112121211111111111111111", "positions_angstrom": [[8.867, 5.343, 12.826], [7.939, 3.81, 15.212], [10.386, 5.687, 12.231], [8.092, 8.083, 7.715], [0.239, 3.012, 9.036], [5.855, 8.452, 12.583], [3.524, 4.917, 7.741], [3.116, 3.634, 6.796], [1.781, 9.342, 10.185], [4.098, 6.416, 5.249], [4.031, 3.237, 11.296], [0.769, 2.7, 5.82], [10.014, 5.604, 10.628], [2.774, 8.664, 6.219], [2.64, 6.227, 7.382], [7.7, 1.555, 9.661], [5.498, 5.743, 5.881], [10.492, 2.208, 10.355], [1.29, 6.825, 5.293], [4.812, 10.078, 5.813], [4.545, 8.958, 10.312], [4.261, 4.706, 10.699], [8.879, 4.055, 13.755], [3.128, 0.862, 10.472], [6.309, 0.128, 6.007], [5.06, 5.32, 7.388], [10.447, 1.933, 17.57], [3.837, 5.84, 11.769], [3.398, 4.766, 9.336], [6.863, 2.955, 7.45], [2.055, 2.389, 6.776], [5.175, 1.992, 9.257], [3.54, 7.502, 14.007], [10.346, 6.828, 7.634], [1.585, 2.335, 8.334], [8.13, 5.674, 8.728], [9.688, 7.142, 10.08], [5.967, 8.654, 11.023], [5.306, 1.011, 11.81], [6.619, 6.899, 5.825], [7.994, 0.627, 11.001], [9.474, 10.401, 11.01], [8.373, 5.153, 11.153], [3.594, 10.123, 8.248], [2.75, 7.057, 5.988], [5.864, 4.792, 10.259], [6.723, 7.264, 10.378], [3.88, 2.323, 14.172], [6.418, 1.572, 5.248], [9.166, 7.465, 5.393], [7.152, 9.71, 10.69], [3.431, 10.082, 6.642], [10.021, 4.987, 5.883], [7.791, 7.989, 6.108], [2.642, 0.963, 6.278], [6.151, 4.342, 5.274], [6.517, 0.387, 7.592], [3.967, 6.041, 13.428], [8.024, 6.57, 13.396], [3.246, 9.822, 9.8], [4.468, 1.776, 10.719], [9.66, 3.036, 7.803], [7.111, 5.743, 10.061], [9.029, 7.041, 8.554], [10.364, 6.546, 6.023], [6.956, 3.012, 5.817], [6.589, 1.735, 8.478], [8.534, 3.008, 5.421], [9.867, 3.431, 6.228], [7.383, 5.312, 15.555], [6.762, 6.358, 14.494], [7.341, 9.453, 5.555], [6.079, 7.309, 22.746], [8.471, 9.058, 20.739], [3.271, 0.308, 22.693], [3.337, 5.382, 18.569], [5.75, 2.059, 20.935], [9.888, 0.305, 21.224], [6.078, 0.309, 22.746], [3.222, 9.059, 20.736], [0.25, 7.24, 17.233], [5.893, 0.17, 14.984], [4.387, 3.767, 19.185], [3.352, 1.992, 18.644], [2.125, 1.353, 14.355], [7.222, 9.058, 22.323], [1.495, 3.093, 15.406], [8.549, 2.209, 18.481], [4.637, 7.308, 21.219], [4.373, 5.631, 16.843], [2.352, 8.8, 15.515], [2.386, 3.588, 17.707], [5.553, 5.688, 13.66], [5.75, 5.558, 20.934], [3.221, 2.06, 20.737], [0.829, 0.305, 22.749], [3.221, 5.562, 20.737], [9.617, 7.302, 19.096], [8.519, 3.809, 22.698], [8.387, 5.393, 18.628], [1.974, 5.556, 22.324], [6.078, 3.81, 22.748], [0.499, 9.057, 20.936], [4.207, 1.898, 16.793], [7.224, 5.558, 22.324], [1.974, 2.056, 22.324], [9.645, 5.554, 16.968], [7.223, 2.057, 22.324], [0.829, 3.806, 22.752], [3.27, 3.808, 22.692], [6.412, 9.186, 17.845], [1.685, 8.712, 17.522], [8.471, 2.059, 20.74], [5.41, 7.412, 17.302], [0.956, 7.355, 15.323], [3.271, 7.309, 22.695], [9.886, 7.306, 21.224], [4.638, 3.809, 21.22], [4.639, 0.436, 18.979], [9.906, 3.908, 19.041], [7.323, 3.795, 18.599], [0.428, 3.846, 17.107], [0.499, 5.556, 20.937], [1.496, 5.836, 17.919], [6.693, 2.964, 14.768], [9.516, 8.967, 17.107], [0.498, 2.057, 20.939], [5.561, 0.371, 17.031], [7.256, 1.155, 17.503], [1.239, 0.059, 15.723], [0.83, 7.306, 22.749], [1.975, 9.055, 22.323], [9.887, 3.806, 21.225], [7.181, 6.935, 18.209], [8.52, 7.309, 22.699], [8.52, 0.307, 22.697], [4.332, 7.196, 18.998], [8.228, 8.869, 18.625], [4.638, 0.31, 21.221], [0.465, 0.009, 17.636], [5.749, 9.059, 20.933], [9.386, 0.171, 19.077], [8.471, 5.56, 20.739], [4.219, 8.928, 16.407], [0.871, 0.529, 11.01], [6.274, 7.638, 15.3], [3.009, 5.013, 14.188], [5.877, 1.623, 13.625], [8.94, 3.224, 16.29], [8.873, 8.7, 11.065], [1.953, 0.567, 18.748], [3.002, 9.364, 18.893], [7.813, 1.386, 12.407], [0.907, 1.268, 12.848], [9.546, 1.955, 12.94], [3.159, 10.073, 14.121], [0.259, 4.634, 9.628], [3.52, 3.667, 15.668], [5.006, 9.044, 14.241], [1.399, 5.952, 14.197]]}, "structure_after_r2SCAN": {"cell_angstrom": [10.5, 10.5, 28.0], "elements": "Si Si O O Si O Si O O O O O Si O O O Si O O O O Si O O Si O O O O O Si O O O O O O Si O O Si O O O Si O O O O O O Si O Si O O O Si O Si Si O Si Si Si Si Si O Si O Si O O O O Hf O Hf O O Hf O O Hf Hf Hf O Hf Hf O Hf O O O O O O O O Hf Hf O O O Hf Hf O Hf O O O O O Hf O O Hf Hf O O O Hf O O O O O Hf O O O Hf Hf O O O O Hf Hf Hf O O O O Sc O O Sc O Li O Li O O Li O O Sc Sc Li", "tags": "1110110010101001010011110011100110001110111001110010000001111010000001102221222211111211211112222121222122122211211222111121112111222122112121211111111111111111", "positions_angstrom": [[9.008, 5.084, 12.746], [8.111, 3.443, 15.097], [10.498, 5.476, 12.134], [8.092, 8.083, 7.715], [0.241, 2.996, 9.036], [6.035, 8.341, 12.485], [3.524, 4.917, 7.741], [3.116, 3.634, 6.796], [1.805, 9.23, 10.106], [4.098, 6.416, 5.249], [4.036, 3.115, 11.258], [0.769, 2.7, 5.82], [10.062, 5.549, 10.559], [2.774, 8.664, 6.219], [2.64, 6.227, 7.382], [7.705, 1.537, 9.64], [5.498, 5.743, 5.881], [10.512, 2.204, 10.368], [1.29, 6.825, 5.293], [4.812, 10.078, 5.813], [4.571, 8.842, 10.261], [4.326, 4.569, 10.659], [8.989, 3.742, 13.592], [3.177, 0.737, 10.492], [6.309, 0.128, 6.007], [5.06, 5.32, 7.388], [10.657, 1.464, 17.386], [3.978, 5.69, 11.755], [3.425, 4.722, 9.326], [6.863, 2.955, 7.45], [2.055, 2.389, 6.776], [5.149, 1.97, 9.194], [3.81, 7.138, 14.034], [10.346, 6.828, 7.634], [1.585, 2.335, 8.334], [8.13, 5.674, 8.728], [9.702, 7.098, 10.081], [6.019, 8.555, 10.93], [5.47, 0.907, 11.645], [6.619, 6.899, 5.825], [8.041, 0.493, 10.88], [9.517, 10.27, 10.765], [8.436, 5.041, 11.083], [3.594, 10.123, 8.248], [2.75, 7.057, 5.988], [5.929, 4.623, 10.212], [6.694, 7.139, 10.307], [4.066, 1.9, 14.044], [6.418, 1.572, 5.248], [9.166, 7.465, 5.393], [7.195, 9.593, 10.523], [3.431, 10.082, 6.642], [10.021, 4.987, 5.883], [7.791, 7.989, 6.108], [2.642, 0.963, 6.278], [6.151, 4.342, 5.274], [6.517, 0.387, 7.592], [4.203, 5.709, 13.404], [8.246, 6.321, 13.39], [3.278, 9.719, 9.784], [4.509, 1.676, 10.676], [9.66, 3.036, 7.803], [7.131, 5.635, 10.041], [9.029, 7.041, 8.554], [10.364, 6.546, 6.023], [6.956, 3.012, 5.817], [6.589, 1.735, 8.478], [8.534, 3.008, 5.421], [9.867, 3.431, 6.228], [7.6, 4.95, 15.488], [6.99, 6.015, 14.446], [7.341, 9.453, 5.555], [6.371, 6.815, 22.608], [8.763, 8.564, 20.601], [3.563, -0.186, 22.556], [3.61, 4.909, 18.439], [6.042, 1.564, 20.798], [10.18, -0.189, 21.087], [6.37, -0.185, 22.609], [3.514, 8.565, 20.599], [0.52, 6.772, 17.094], [6.142, -0.18, 14.893], [4.652, 3.284, 19.041], [3.602, 1.531, 18.513], [2.306, 0.928, 14.217], [7.515, 8.564, 22.186], [1.734, 2.66, 15.267], [8.816, 1.733, 18.379], [4.929, 6.814, 21.082], [4.662, 5.19, 16.728], [2.598, 8.381, 15.41], [2.637, 3.123, 17.57], [5.812, 5.387, 13.531], [6.042, 5.064, 20.796], [3.513, 1.565, 20.6], [1.121, -0.189, 22.612], [3.513, 5.068, 20.6], [9.902, 6.818, 18.952], [8.811, 3.315, 22.561], [8.663, 4.928, 18.497], [2.266, 5.061, 22.187], [6.37, 3.315, 22.61], [0.791, 8.563, 20.799], [4.47, 1.454, 16.667], [7.516, 5.064, 22.187], [2.266, 1.562, 22.187], [9.914, 5.087, 16.818], [7.515, 1.563, 22.187], [1.121, 3.312, 22.615], [3.562, 3.314, 22.555], [6.699, 8.739, 17.734], [1.933, 8.26, 17.391], [8.763, 1.565, 20.602], [5.67, 6.985, 17.227], [1.22, 6.924, 15.185], [3.563, 6.815, 22.558], [10.179, 6.812, 21.087], [4.93, 3.315, 21.083], [4.895, -0.026, 18.852], [10.18, 3.428, 18.894], [7.608, 3.33, 18.452], [0.671, 3.377, 16.957], [0.791, 5.062, 20.8], [1.779, 5.381, 17.771], [6.803, 2.667, 14.689], [9.769, 8.491, 16.967], [0.79, 1.562, 20.802], [5.826, -0.069, 16.944], [7.533, 0.712, 17.372], [1.458, -0.367, 15.584], [1.123, 6.812, 22.612], [2.268, 8.561, 22.186], [10.179, 3.312, 21.088], [7.442, 6.472, 18.109], [8.812, 6.814, 22.561], [8.812, -0.187, 22.559], [4.595, 6.725, 18.889], [8.508, 8.387, 18.501], [4.93, -0.184, 21.084], [0.699, -0.45, 17.494], [6.041, 8.565, 20.796], [9.657, -0.311, 18.947], [8.763, 5.066, 20.602], [4.467, 8.544, 16.342], [0.889, 0.43, 10.878], [6.508, 7.294, 15.235], [3.298, 4.615, 14.12], [6.054, 1.284, 13.545], [9.179, 2.793, 16.063], [8.909, 8.604, 11.162], [2.192, 0.116, 18.596], [3.257, 8.925, 18.76], [7.945, 1.116, 12.359], [0.992, 0.918, 12.767], [9.66, 1.715, 12.936], [3.389, 9.682, 14.009], [0.31, 4.626, 9.521], [3.795, 3.207, 15.578], [5.241, 8.705, 14.218], [1.63, 5.444, 14.155]]}, "run_times": ["melt and quench of 2 cells with the learned potential PET-MAD, 64 runs (160 atoms): 2,253 to 5,041 s each on 4 vCPUs (AMD EPYC, Intel Xeon).", "r²SCAN relaxation, 128 runs (160 atoms): 98 to 742 s each on 16 vCPUs (AMD EPYC, Intel Xeon).", "HSE06 single point, 4 runs (160 atoms): 437 to 565 s each on 16 vCPUs (AMD EPYC)."]}